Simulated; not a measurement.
{"subject": "HfS₂ with Re on 4.17% of the Hf sites (6.2×10²⁰ cm⁻³)", "series": ["Dopants on 4.17% of the Hf sites of HfS₂ (6.2×10²⁰ cm⁻³)", "Re on Hf in HfS₂"], "host": {"name": "HfS₂", "space_group": "P-3m1", "conventional_vectors_ang": {"a": [1.815, -3.144, 0.0], "b": [1.815, 3.144, 0.0], "c": [0.0, 0.0, 5.88]}, "about": "Its lattice was relaxed beforehand in our DFT code, with r²SCAN+rVV10. It's the bulk layered crystal, and not a monolayer. Where the cell has several layers, only one holds a dopant.", "conduction_edge_at": "L", "valence_edge_at": "a point 0.17 Å⁻¹ from Γ"}, "cell": {"about": "One neutral dopant in a periodic cell with the undoped lattice, so the dopants form an ordered array, all of them substitutional, with no pairs, clusters or compensating defects. It doesn't show whether so much can be dissolved, or how much of it would be active in a real sample. In particular, one neutral dopant can't form a negative DX centre by taking another's electron.", "formula": "Hf23S48Re", "nearest_dopants_apart_ang": 11.8, "vectors_ang": [[0.0, 0.0, 11.76], [0.0, 12.576, 0.0], [-10.891, -6.288, 0.0]]}, "structure": {"method": "r²SCAN+rVV10 in VASP 6.6.1 (our patched build), on a k-mesh of 3×3×3, through Γ, with our own optimiser. PBEsol first relaxed 7 starts with no symmetry in a cell of 72 atoms: the dopant on its site, with its neighbours moved out or in, with a bond broken in either of two ways, and shaken. r²SCAN+rVV10 then relaxed the lowest few there, each with the symmetry that it nearly had, and the best once more with no symmetry and a bond stretched. A form with less symmetry is taken only if it's lower by about 0.03 eV. In r²SCAN+rVV10, a dopant whose valence differs from the replaced atom's began with a moment, and unless one is given lost it, or was lower without it. A hybrid's own relaxation, which wasn't run, might trap a carrier that this leaves free.", "known_error": "The search can miss a lower form for a dopant with two or more spare electrons. ", "site": "Hf site, beside 6 S", "point_group": "-3m", "keeps_the_site's_symmetry": true, "dopant's_move_ang": 0.0, "bonds_ang": ["S 2.463", "S 2.463", "S 2.463", "S 2.463", "S 2.463", "S 2.463"], "moment_bohr_magnetons": 3.0, "the_replaced_atom's_bonds_ang": ["S 2.539", "S 2.539", "S 2.539", "S 2.539", "S 2.539", "S 2.539"], "atoms_near_the_dopant_ang": ["Re 0.000 0.000 0.000", "S 0.000 2.011 1.422", "S 1.741 -1.005 1.422", "S -1.741 -1.005 1.422", "S 0.000 -2.011 -1.422", "S 1.741 1.005 -1.422", "S -1.741 1.005 -1.422", "Hf -3.595 0.000 0.000", "Hf 1.797 3.113 0.000", "Hf -1.797 3.113 0.000", "Hf 1.797 -3.113 0.000", "Hf -1.797 -3.113 0.000", "Hf 3.595 0.000 0.000"]}, "lattice_strain": {"method": "r²SCAN+rVV10 in VASP 6.6.1 (our patched build): the doped cell's stress, less the undoped cell's and corrected for the plane waves' cutoff and the forces left on its atoms, over the host's stiffness. This is the strain that would free the cell, to first order, averaged over the dopant's orientations. It includes the free carriers' own effect. The bands below are at the undoped lattice, and the gap's further change is the undoped host's under this strain, in r²SCAN+rVV10.", "known_error": "Against measured lattices, for 17 dopants in Si, Ge, diamond, GaAs, GaSb and two oxides, the median error in the strain over the dopants' density was 0.25 Å³, or 9%, with every sign right, which passed our check. In those oxides, Nb's in SrTiO₃ was 1% too large, and Sn's in In₂O₃ 37% too small. It has no layered host.", "mean_linear_strain_percent": -0.199, "by_axis_percent": {"across c": -0.287, "along c": -0.023}, "linear_strain_over_the_dopants'_density_ang3": -3.21, "gap's_further_change_eV": -0.021}, "bands": {"method": "Each method is a self-consistent run in VASP 6.6.1 (our patched build) on the structure above, with a Gaussian smearing of 0.08 eV and no spin–orbit coupling. Our own script unfolds its orbitals by projecting them on the host's Bloch states. A doped cell's band edge is where most of the weight of the host's edge state has gone, so the dopant's own states may lie in the gap beyond it. Where the dopant splits degenerate states, an edge or valley is the mean of those that fold onto one k-point of the cell. Changes are from the same cell with no dopant, and an edge's own shift is against the mean potential at the cores of the host's atoms beyond the dopant's neighbours. A share on an atom is that of the weight within all the atoms' spheres. Carriers count as free where over half of their orbital (or 35%, if that gives a whole number of them) lies on the host's few states nearest the edge, or nearly all on its nearest dozen, and the edge itself holds some. Two filled orbitals that share one such state evenly count as one. The plane waves reach 330 eV, with the PAW files Hf_pv, Re_pv and S_GW. The array folds host states near the conduction edge onto each other, and the dopant's self-consistent potential mixes them. The scattering potential is the root-mean-square matrix element between those that first become nearly level, about 0.00 eV from the edge and 1.00 Å⁻¹ apart, times the cell's volume. Where a second band is nearly level at the same wavevector, the mean includes the element with it too, which may be zero by symmetry. In the Born approximation the rate of scattering between them goes as its square. It isn't a mobility, and says nothing of scattering between other states. It's left out where the dopant mixes them strongly with further levels. Levels are from the doped cell's valence edge, and their ranges are over the k-points that were run. The dopant's own are the states with over a quarter of their weight on it, within the energies that were looked at.", "known_error": "Which of a dopant's carriers are bound, and its own levels, weren't checked against measurements, and one dopant in a cell can't be a mixture of charge states. Mo on 6.25% of In₂O₃'s In sites has no free electrons here in HSE06, though measured Mo-doped films have 2 to 5×10²⁰ cm⁻³. In our tests on F in ZnO and Al in Si, a cutoff of 620 eV with finer grids moved the meta-GGAs' change of gap, Fermi level and mass by at most 1%. For Al in 54 atoms of Si, a finer k-mesh moved HSE06's by 3%, 1% and under 1%. The array's shape matters. For 147 dopants in two shapes of cell, scaled to one concentration, r²SCAN's change of gap differed by a median of 0.012 eV (28% of it), and for one in ten by over 0.04 eV, or more than its own size. ", "r²SCAN, a meta-GGA": {"k_mesh": "4×4×4, shifted off Γ", "spin": "It was started with a moment, and the array's moments are all parallel. An edge's level is the two spins' mean.", "outcome": "It gives no free carriers.", "moment_bohr_magnetons": {"cell": 3.0, "in_the_dopant's_sphere": 2.12, "in_its_neighbours'": 0.23}, "undoped_gap_eV": 1.388, "gap_change_eV": -0.051, "conduction_edge": {"shift_eV": -0.051, "weight_kept_percent": 64, "on_the_dopant_percent": 17.0, "split_in_the_minority_spin_between": [{"shift_eV": -0.157, "weight_percent": 64}, {"shift_eV": 0.091, "weight_percent": 27}], "minority_spin_over_majority_eV": -0.211}, "valence_edge": {"shift_eV": 0.0, "weight_kept_percent": 95, "on_the_dopant_percent": 1.1, "minority_spin_over_majority_eV": 0.012}, "gap_between_the_cell's_filled_and_empty_bands_at_the_k_points_run_eV": 1.2, "conduction_band_at_the_level_that_one_electron_for_each_dopant_would_reach": {"slope_over_the_undoped_band's": 0.88, "at_each_pair_of_k_points": [0.84, 0.88, 0.88, 0.89], "with_only_the_seven_nearest_put_down_to_the_array": 0.82, "with_the_array's_own_slowing": 0.84, "weight_kept_percent": 66, "on_the_dopant_percent": 19.0, "mostly_in_its_shell": "d", "on_the_replaced_atom_when_undoped_percent": 3.4}, "dopant's_own_levels": [{"shell": "d", "lies": "in the valence band", "spin": "majority", "mean_eV": -0.13, "range_eV": [-0.26, 0.0], "filled_percent": 100, "on_the_dopant_percent": 42}, {"shell": "d", "lies": "in the conduction band", "spin": "minority", "mean_eV": 1.38, "range_eV": [1.21, 1.45], "filled_percent": 0, "on_the_dopant_percent": 47}], "energies_looked_at_eV": [-1.2, 3.8], "notes": ["The cell's own gap is narrower than that between these edges, since other states lie between them."]}, "TASK, a meta-GGA made for band gaps": {"k_mesh": "4×4×4, shifted off Γ", "spin": "It was started with a moment, and the array's moments are all parallel. An edge's level is the two spins' mean.", "outcome": "It gives no free carriers.", "moment_bohr_magnetons": {"cell": 3.0, "in_the_dopant's_sphere": 2.41, "in_its_neighbours'": 0.1}, "undoped_gap_eV": 1.941, "gap_change_eV": -0.042, "conduction_edge": {"shift_eV": -0.04, "weight_kept_percent": 69, "on_the_dopant_percent": 16.0, "split_in_the_minority_spin_between": [{"shift_eV": -0.161, "weight_percent": 22}, {"shift_eV": -0.119, "weight_percent": 46}, {"shift_eV": 0.098, "weight_percent": 23}], "minority_spin_over_majority_eV": -0.186}, "valence_edge": {"shift_eV": 0.002, "weight_kept_percent": 92, "on_the_dopant_percent": 1.8, "split_in_the_majority_spin_between": [{"shift_eV": -0.042, "weight_percent": 8}, {"shift_eV": 0.0, "weight_percent": 92}], "minority_spin_over_majority_eV": 0.005}, "gap_between_the_cell's_filled_and_empty_bands_at_the_k_points_run_eV": 1.765, "conduction_band_at_the_level_that_one_electron_for_each_dopant_would_reach": {"slope_over_the_undoped_band's": 0.87, "at_each_pair_of_k_points": [0.84, 0.88, 0.87, 0.88], "with_only_the_seven_nearest_put_down_to_the_array": 0.83, "with_the_array's_own_slowing": 0.85, "weight_kept_percent": 70, "on_the_dopant_percent": 18.0, "mostly_in_its_shell": "d", "on_the_replaced_atom_when_undoped_percent": 3.4}, "dopant's_own_levels": [{"shell": "d", "lies": "in the valence band", "spin": "majority", "mean_eV": -0.12, "range_eV": [-0.26, 0.01], "filled_percent": 100, "on_the_dopant_percent": 42}, {"shell": "d", "lies": "in the conduction band", "spin": "minority", "mean_eV": 1.97, "range_eV": [1.78, 2.04], "filled_percent": 0, "on_the_dopant_percent": 46}], "energies_looked_at_eV": [-1.2, 4.5], "notes": ["The cell's own gap is narrower than that between these edges, since other states lie between them."]}, "LAK, a meta-GGA made for gaps and bonding": {"k_mesh": "4×4×4, shifted off Γ", "spin": "It was started with a moment, and the array's moments are all parallel. An edge's level is the two spins' mean.", "outcome": "It gives no free carriers.", "moment_bohr_magnetons": {"cell": 3.0, "in_the_dopant's_sphere": 2.32, "in_its_neighbours'": 0.16}, "undoped_gap_eV": 1.62, "gap_change_eV": -0.013, "conduction_edge": {"shift_eV": -0.013, "weight_kept_percent": 75, "on_the_dopant_percent": 11.0, "split_in_the_majority_spin_between": [{"shift_eV": 0.051, "weight_percent": 75}, {"shift_eV": 0.213, "weight_percent": 9}], "minority_spin_over_majority_eV": -0.128}, "valence_edge": {"shift_eV": 0.0, "weight_kept_percent": 99, "on_the_dopant_percent": 0.3, "minority_spin_over_majority_eV": 0.009}, "gap_between_the_cell's_filled_and_empty_bands_at_the_k_points_run_eV": 1.514, "conduction_band_at_the_level_that_one_electron_for_each_dopant_would_reach": {"slope_over_the_undoped_band's": 0.93, "at_each_pair_of_k_points": [0.91, 0.94, 0.93, 0.94], "with_only_the_seven_nearest_put_down_to_the_array": 0.9, "with_the_array's_own_slowing": 0.92, "weight_kept_percent": 77, "on_the_dopant_percent": 12.0, "mostly_in_its_shell": "d", "on_the_replaced_atom_when_undoped_percent": 3.4}, "scattering_potential_for_electrons_eV_ang3": 13.0, "dopant's_own_levels": [{"shell": "d", "lies": "in the valence band", "spin": "majority", "mean_eV": -0.22, "range_eV": [-0.36, -0.1], "filled_percent": 100, "on_the_dopant_percent": 38}, {"shell": "d", "lies": "in the conduction band", "spin": "minority", "mean_eV": 1.75, "range_eV": [1.65, 1.83], "filled_percent": 0, "on_the_dopant_percent": 37}, {"shell": "d", "lies": "in the conduction band", "spin": "minority", "mean_eV": 2.22, "range_eV": [2.17, 2.4], "filled_percent": 0, "on_the_dopant_percent": 28}], "energies_looked_at_eV": [-1.2, 4.1], "notes": ["The cell's own gap is narrower than that between these edges, since other states lie between them."]}, "no_result": {"HSE06": "It wasn't run in this cell."}, "agreement": "The methods agree on the number of free carriers. At the undoped lattice the gap narrows in r²SCAN, TASK and LAK."}, "run_times": ["PBEsol relaxation of a doped cell in VASP, 7 runs (72 atoms): 909 to 2,208 s each on 16 vCPUs (AMD EPYC, Intel Xeon).", "r²SCAN+rVV10 relaxation of a doped cell in VASP, 3 runs (72 atoms): 1,878 to 5,922 s each on 32 vCPUs (AMD EPYC, Intel Xeon).", "r²SCAN+rVV10 stress of the doped cell in VASP (72 atoms): 5,285 s on 32 vCPUs (AMD EPYC).", "r²SCAN+rVV10 stress of the undoped cell in VASP (72 atoms): 2,030 s on 32 vCPUs (AMD EPYC).", "r²SCAN bands of the doped cell in VASP (72 atoms): 3,329 s on 32 vCPUs (AMD EPYC).", "r²SCAN bands of the undoped cell in VASP (72 atoms): 1,160 s on 32 vCPUs (AMD EPYC).", "TASK bands of the doped cell in VASP (72 atoms): 2,215 s on 32 vCPUs (AMD EPYC).", "TASK bands of the undoped cell in VASP (72 atoms): 1,095 s on 32 vCPUs (Intel Xeon).", "LAK bands of the doped cell in VASP (72 atoms): 2,171 s on 32 vCPUs (AMD EPYC).", "LAK bands of the undoped cell in VASP (72 atoms): 803 s on 32 vCPUs (Intel Xeon)."]}